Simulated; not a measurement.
{"formula": "Rb6Au4F", "space_group": "P4/mnc", "property": "orbital make-up of the electronic states", "method": {"name": "r²SCAN, with Löwdin's projections of the states", "program": "our DFT code", "known_error": "In our tests on 61 crystals, our DFT code and VASP agreed within 0.05 eV on a centre and 1 point on a share nine times in ten, but another choice of orbitals often changes a share by 10 to 60% of itself, and typically moves a centre by 0.1 eV, or by 0.3 for an early metal's d and 0.7 for a metal's p."}, "notes": ["Our DFT code projects the states on free atoms' orbitals, made orthogonal by Löwdin's method, and our own script averages over energy, so counts and shares are approximate.", "A shell's centre is the mean energy of the middle 80% of its filled states, over all its element's atoms, and its marks are the means around their 10% and 90% points. Its count includes its share of the bonds, so a formally empty shell has one too.", "What a shell has below the lowest energy that is counted, as in the 2s bands of N, O and F, is left out, so its count can be short.", "Energies are from the Fermi level, and states are counted down to −12 eV, or −17 for Rb 4p. A shell may have gaps between its marks, so its centre is a mean and needn't be a level. Weight in a distant band can pull a mark far out, and the centre too.", "Densities of states are of both spins, and are converged to about 5%, except beside narrow peaks and in dips. Those at the Fermi level are averaged over about 0.1 eV, so beside a steep edge they take in its tail.", "The empty d shell of Rb isn't projected on, though those of Ca, Sr and Ba are. So the other atoms' figures take in part of that weight, and can read up to about a fifth higher than they would beside one of those three.", "These states are calculated without spin–orbit coupling, which would split Au 5d and Rb 4p."], "caution": "Some of these results are doubtful; see the notes after them.", "structure": {"cell": {"a": 8.788, "c": 10.109}, "sites": [["Rb", "4e", 0, 0, 0.2637], ["Rb", "8h", 0.1411, 0.299, 0], ["Au", "8g", 0.1149, 0.6149, 0.25], ["F", "2a", 0, 0, 0]], "relaxed_in": "r²SCAN", "starting_structure": "a calculated one from the Alexandria database"}, "values": {"filled_shells": {"Rb 4p": {"electrons_per_atom": 6.0, "centre_eV": -12.98, "lower_mark_eV": -13.2, "upper_mark_eV": -12.8}, "Au 5d": {"electrons_per_atom": 9.9, "centre_eV": -4.06, "lower_mark_eV": -4.7, "upper_mark_eV": -3.6}, "F 2p": {"electrons_per_atom": 5.8, "centre_eV": -5.69, "lower_mark_eV": -5.7, "upper_mark_eV": -5.6}}, "states_at_the_fermi_level_per_eV_per_atom": 0.35, "mean_states_per_eV_per_atom_in_ranges_from_the_fermi_level": {"−1.5 to 0 eV": 0.061, "−0.3 to 0 eV": 0.22, "0 to 0.3 eV": 0.43, "0 to 1.5 eV": 0.46}, "shares_at_the_fermi_level_percent": {"Au 5d": 1, "F 2p": 1, "the rest": 98}, "states_at_the_fermi_level_per_eV_per_atom_of_its_element": {"Au 5d": 0.01, "F 2p": 0.02}}, "ground_state": {"method": "r²SCAN", "program": "our DFT code", "energy_above_hull_meV_per_atom": 11, "magnetic_order": "none"}, "notes_on_the_results": {"notes": ["Within 1.5 eV of the Fermi level the density of states, per eV and atom and averaged over about 0.1 eV, is highest (0.59) at +1.00 eV. Unaveraged, it is under 0.002, as in a gap or a very light band, from about −1.83 to −0.73 eV.", "The rest of the states lies in shells that aren't named, such as most elements' outer s, or in no orbital, as between the atoms. At the Fermi level it is so large that the named shells are a poor description. Most metals' empty p shells aren't projected on, so their neighbours' counts and shares take in part of that weight.", "The remaining notes are on the crystal's structure and ground state.", "The ground state's Fermi level lies about 0.8 eV above a gap of about 1.1 eV, with 2 electrons between them for every 22 atoms."]}, "run_times": {"this_property": ["Our DFT code, r²SCAN single point with density of states (22 atoms, 4×4×4 k-mesh, 448-point k-mesh for the density of states): 40 s on 16 vCPUs (AMD EPYC)."]}}